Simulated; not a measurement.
{"formula": "Sr2Nb5O9", "space_group": "P4/mmm", "property": "core-level shift in X-ray photoemission", "of": {"line": "O 1s", "reference": "IrO₂, in space group 136"}, "method": {"name": "r²SCAN without spin–orbit coupling, with a core electron lifted to the Fermi level on one atom in a supercell of 64 atoms, and the valence electrons relaxed (ΔSCF). Our own script subtracts the reference crystal's result", "program": "VASP 6.6.1", "known_error": "In our tests on 43 lines of metals it missed the measured shifts by 0.3 eV on average, and Pd's and Pt's in intermetallics were about 0.6 too high."}, "notes": ["The sites of O are numbered as the structure lists them, and a value without a site is the mean over its atoms.", "A positive shift is a higher binding energy than the reference's. The initial-state part is from the level's depth in the ground state, and the screening part is positive where the hole is screened less well than in the reference. Satellites, vibrations and surfaces are left out.", "The level's depth is from the crystal's own cell, and the screening part from two runs of the supercell with the same settings, with the hole and without. There the hole's atom is a species of its own, and the others may have softer PAW files.", "The reference was calculated at its measured structure."], "structure": {"cell": {"a": 4.15, "c": 12.038}, "sites": [["Sr", "2g", 0, 0, 0.1697], ["Nb", "1c", 0.5, 0.5, 0], ["Nb", "2e", 0, 0.5, 0.5], ["Nb", "2h", 0.5, 0.5, 0.3353], ["O", "1b", 0, 0, 0.5], ["O", "2f", 0, 0.5, 0], ["O", "2h", 0.5, 0.5, 0.1612], ["O", "4i", 0, 0.5, 0.3226]], "relaxed_in": "r²SCAN", "starting_structure": "a measured one from the Crystallography Open Database"}, "values": {"binding_energy_from_the_fermi_level_eV": 531.07, "binding_energy_shift_eV": 1.07, "initial_state_part_eV": 0.38, "screening_part_eV": 0.69, "binding_energy_from_the_fermi_level_by_site_eV": {"O1": 531.94, "O2": 530.7, "O3": 530.74, "O4": 531.2}, "binding_energy_shift_by_site_eV": {"O1": 1.94, "O2": 0.7, "O3": 0.74, "O4": 1.2}, "initial_state_part_by_site_eV": {"O1": 1.1, "O2": 0.12, "O3": 0.05, "O4": 0.48}, "screening_part_by_site_eV": {"O1": 0.84, "O2": 0.58, "O3": 0.69, "O4": 0.72}, "counted_from": "the Fermi level", "reference_counted_from": "the Fermi level"}, "ground_state": {"method": "r²SCAN", "program": "our DFT code", "energy_above_hull_meV_per_atom": 17, "magnetic_order": "none"}, "run_times": {"this_property": ["VASP, r²SCAN ground state with its core levels, 2 runs: 61 s (6 atoms, 1,408 k-points) and 2.3 min (16 atoms, 432 k-points) on 16 vCPUs.", "VASP, r²SCAN ΔSCF core-level binding energy from a ground state and a core-hole run, 5 runs: from 10 min to 15 min (both of those: 64 atoms, 36 k-points) on 16 vCPUs, summing to 68 min.", "Together these used 19 vCPU-hours.", "Its runs, timed or not, include those on its reference."]}}